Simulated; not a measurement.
{"formula": "V2WPt5", "space_group": "Pbam", "property": "altermagnetism and spin splitting", "method": {"name": "r²SCAN", "program": "dft", "known_error": "Its classing of a given order agreed with a second analysis for all 137 antiferromagnets in our tests, so it is as sure as the calculated order and structure."}, "notes": ["The values leave out spin–orbit coupling.", "The remaining notes are on the crystal's structure and ground state.", "r²SCAN can give a metal moments that are too large, or that the real one lacks, and can choose the wrong order."], "structure": {"cell": {"a": 5.527, "b": 11.147, "c": 3.854}, "sites": [["V", "4g", 0.243, 0.1246, 0], ["W", "2b", 0, 0, 0.5], ["Pt", "2d", 0, 0.5, 0.5], ["Pt", "4g", 0.2505, 0.3802, 0], ["Pt", "4h", 0.0027, 0.7552, 0.5]], "relaxed_in": "r²SCAN", "starting_structure": "a calculated one from the Alexandria database"}, "values": {"is_altermagnet": false, "largest_spin_moment_within_a_sphere_μB": 1.45, "best_other_order_less_best_altermagnet_meV_per_magnetic_atom": -42}, "ground_state": {"method": "r²SCAN", "program": "dft", "energy_above_hull_meV_per_atom": 72, "magnetic_order": "antiferromagnetic"}, "notes_on_the_results": {"notes": ["In the calculated order, spins are opposed in all of the V–V pairs at 3.86 Å and in all at 3.93 Å. The real crystal's pattern can be another.", "It isn't an altermagnet, since a translation takes one spin's atoms to the other's, which makes the two spins' bands the same at every k-point. Of the orders that were searched, the best altermagnet lies 42 meV per V higher. That compares the best order of each sort on the structure and k-points of the search's rougher runs, and so leaves out what each gains by relaxing."]}}